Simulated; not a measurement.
{"property": "formation energy and charge levels of a defect in a 2D semiconductor or insulator", "host": "monolayer WSe₂ (2H)", "formula": "WSe2", "defect": "an adatom of Ta", "symbol": "Ta_ad", "series": ["Adatoms on monolayer WSe₂, with what is put in changing", "Monolayers with Ta as an adatom, with the host changing"], "method": "Plane-wave PAW DFT in our DFT code, on a free-standing monolayer that repeats only in its plane, with no symmetry and no vibrations. r²SCAN+rVV10 made 132 rough relaxations in a cell of 48 sites at one k-point, from different sites, remade bonds, random moves and net spins, and from the lowest neutral shapes among 120 relaxations in the learned potential PET-MAD and in another. r²SCAN+rVV10 relaxed the lowest few at each charge in the main cell of 108 sites at Γ, and HSE06, which has no dispersion here, relaxed the lowest few of those, and each charge's shape at the next. r²SCAN+rVV10 also tried HSE06's lowest. rev-vdW-DF2 relaxed only r²SCAN+rVV10's lowest, or failing that HSE06's. Each of these three functionals has its own lattice, which is held. Forces were brought under 0.025 eV/Å. The charges from −2 to +2 were tried. The screened hybrid is a single point on HSE06's structure. It is r²SCAN with a share of exact exchange that follows the sheet's calculated screening, from 6% at short range to 100% at long range. Spin–orbit coupling is only in the values that name it, which are single points with any moment along the normal. Each listed charge's lowest state in the main cell was tested by our DFT code's search for lower electronic states. A charged cell is corrected to a lone defect by our own form of the dielectric-slab correction (after Komsa and others, Phys. Rev. X 4, 031044), with r²SCAN+rVV10's static polarisabilities and the far atoms' potentials. VASP 6.6.1 repeated r²SCAN+rVV10's structures as single points.", "lab_check_and_known_error": "This kind missed its lab check for levels, sites and ionisation energies, and passed it for the type of doping. The levels were measured by tunnelling in Mo and W dichalcogenides on substrates, while these sheets are free, and are themselves uncertain by 0.1 to 0.35 eV. With spin–orbit shifts added, HSE06's one-electron levels missed 21 measured depths by 0.30 eV on average (14% of the gap, against a mark of 10%), mostly by being shallower, and ordered 87% of clearly different pairs rightly. Its charge transition levels missed 12 by 0.29 eV (15%), the screened hybrid's by 0.27 (14%), and both ordered only 55% rightly. HSE06 had the measured type of doping in 24 of 26 cases, and the site, shape or spin in 10 of 14, some of them measured on thicker crystals, and two hosts' ionisation energies missed by 3% on average. Before doubtful measurements were set aside those were 25 of 29, 10 of 15 and, for three hosts, 6%. No formation energy was checked against a measurement. In r²SCAN+rVV10, and mostly in Mo and W dichalcogenides, a cell about twice as large moved formation energies and levels by 0.02 eV on average (under 1% of the mean energy or gap), though a shallow carrier's can move by 0.2. In that functional VASP repeated 49 formation energies to 0.02 eV on average (0.7% of their mean size), and 99 levels to under 0.01 eV (0.3% of the gap). In 59 cases from across this kind, a search with three times the starts found an HSE06 state that was over 0.1 eV lower (4% of a typical gap) at 10 of 195 charges, by up to 0.85 eV, though at none in a Mo or W dichalcogenide.", "definitions": "A defect counts as named while its guests stay near their sites and no other atom leaves its own by most of a bond. Other defects of the same atoms, such as swaps, weren't searched in full. Charge transition levels are thermodynamic, between the lowest shapes and spins found at each charge, and include the weakly screened energy of charging a sheet in vacuum. Of the band gaps, only the screened hybrid's and G₀W₀'s have that energy too, so a level just beyond another method's edge (a negative depth) can be inside a free sheet's gap. The screened hybrid's depths can be a few tenths of an eV too large, as its gap is mostly wider than G₀W₀'s and lacks spin–orbit coupling. A substrate or a dielectric would narrow the gap, and make donors and acceptors shallower. A carrier spreads over the cell if its mean weight on the outer half of the atoms is over 60% of that on all. A charge that is only such a carrier isn't counted, and a method that doesn't hold a charge has no value for its levels. A defect that is positive at mid-gap acts as a donor, and one that is negative as an acceptor, while a neutral one may still be a deep trap. There two charges are given where a level lies within 0.1 eV, and a neutral defect's spread carrier counts as given up. The screening length is 2π times the in-plane polarisability. One-electron levels are Kohn–Sham eigenvalues above that method's valence band, aligned by the far atoms with no charge correction. They're among the ten bands on either side of the last filled one, less those that spread over the cell. Without spin or spin–orbit coupling each holds two electrons. HSE06's solid reservoirs have r²SCAN+rVV10's cells, which are scaled to its own minimum unless they hold layers, chains or molecules. In a limit that is rich in one of the host's elements, the monolayer sets the other's, and no further compound is considered. A method in which the monolayer is unstable against its elements has no such limits. Heights count from the bent sheet, and nearest atoms are in Å from the defect's middle, with z along the normal. Moments are Hirshfeld's. A small v is a vacancy.", "notes": ["In HSE06 and r²SCAN+rVV10 neutral Ta_ad is metastable, since the same atoms are lower as another defect, which is described at the end. No barrier between them was calculated, and no other neutral value is of that form.", "At the charge +2, r²SCAN+rVV10 didn't hold a further hole at the defect.", "In r²SCAN+rVV10 the level to the charge -2 lies well inside the conduction band, and isn't listed."], "host_values": {"lattice_constants_Å": {"HSE06": [3.287], "r²SCAN+rVV10": [3.299], "rev-vdW-DF2": [3.304]}, "bonds_in_HSE06_Å": {"W–Se": [2.52]}, "band_gap_eV": {"HSE06": 2.08, "screened hybrid": 2.58, "r²SCAN+rVV10": 1.7, "rev-vdW-DF2": 1.6, "r²SCAN+rVV10 with spin–orbit coupling": 1.41, "G₀W₀ from r²SCAN, on HSE06's structure": 2.35}, "valence_band_from_the_vacuum_eV": {"HSE06": -5.47, "screened hybrid": -5.77, "r²SCAN+rVV10": -5.34, "rev-vdW-DF2": -5.31, "r²SCAN+rVV10 with spin–orbit coupling": -5.09}, "static_screening_length_in_r²SCAN+rVV10_Å": 44.1, "formation_energy_eV_per_formula_unit": {"HSE06": -1.94, "r²SCAN+rVV10": -1.62, "rev-vdW-DF2": -1.48}}, "formation_energy_when_neutral_eV": {"caution": "Some of these results are doubtful; see the notes after them.", "from bcc Ta": {"HSE06": 5.66, "r²SCAN+rVV10": 5.62, "rev-vdW-DF2": 5.4, "r²SCAN+rVV10 in VASP": 5.63}, "notes_on_the_results": {"caution": ["At the charge 0 the same atoms were 2.4 eV lower as another defect, in HSE06, which isn't counted."]}}, "energy_released_as_the_free_neutral_atom_joins_the_sheet_eV": {"HSE06": 1.91, "r²SCAN+rVV10": 2.68, "rev-vdW-DF2": 2.86}, "charge_with_the_Fermi_level_at_mid_gap": {"HSE06": "0", "screened hybrid": "+1 or 0", "r²SCAN+rVV10": "0", "rev-vdW-DF2": "0"}, "charges_stable_within_the_gap": {"HSE06": [1, 0, -1], "screened hybrid": [1, 0, -1]}, "charge_transition_levels": [{"transition": "(+1/0)", "caution": "Some of these results are doubtful; see the notes after them.", "from_the_vacuum_eV": {"HSE06": -4.55, "screened hybrid": -4.58, "r²SCAN+rVV10": -4.61, "rev-vdW-DF2": -4.63, "r²SCAN+rVV10 with spin–orbit coupling": -4.6, "r²SCAN+rVV10 in VASP": -4.6}, "above_the_valence_band_eV": {"HSE06": 0.92, "screened hybrid": 1.19, "r²SCAN+rVV10": 0.74, "rev-vdW-DF2": 0.68, "r²SCAN+rVV10 with spin–orbit coupling": 0.49}, "below_the_conduction_band_eV": {"HSE06": 1.15, "screened hybrid": 1.39, "r²SCAN+rVV10": 0.96, "rev-vdW-DF2": 0.91, "r²SCAN+rVV10 with spin–orbit coupling": 0.93}, "notes_on_the_results": {"caution": ["At the charge +1 the same atoms were 1.8 eV lower as another defect, in r²SCAN+rVV10's rough search, which isn't counted. At the charge 0 the same atoms were 2.4 eV lower as another defect, in HSE06, which isn't counted."]}}, {"transition": "(0/-1)", "caution": "Some of these results are doubtful; see the notes after them.", "from_the_vacuum_eV": {"HSE06": -3.78, "screened hybrid": -3.78, "r²SCAN+rVV10": -3.83, "rev-vdW-DF2": -3.92, "r²SCAN+rVV10 with spin–orbit coupling": -3.84, "r²SCAN+rVV10 in VASP": -3.83}, "above_the_valence_band_eV": {"HSE06": 1.69, "screened hybrid": 1.99, "r²SCAN+rVV10": 1.51, "rev-vdW-DF2": 1.4, "r²SCAN+rVV10 with spin–orbit coupling": 1.25}, "below_the_conduction_band_eV": {"HSE06": 0.38, "screened hybrid": 0.59, "r²SCAN+rVV10": 0.19, "rev-vdW-DF2": 0.2, "r²SCAN+rVV10 with spin–orbit coupling": 0.16}, "notes_on_the_results": {"caution": ["At the charge 0 the same atoms were 2.4 eV lower as another defect, in HSE06, which isn't counted. At the charge -1 the same atoms were 3.9 eV lower as another defect, in r²SCAN+rVV10's rough search, which isn't counted."]}}], "agreement_of_the_methods": "HSE06, r²SCAN+rVV10 and rev-vdW-DF2 agree on the sign of the formation energy from the elements, and span 0.26 eV, or 5% of the largest. HSE06, screened hybrid, r²SCAN+rVV10 and rev-vdW-DF2 agree on its charge at mid-gap, though a level lies close to there. From the vacuum, the 4 functionals' (+1/0) levels span 0.08 eV, or 4% of HSE06's gap. From the vacuum, the 4 functionals' (0/-1) levels span 0.14 eV, or 7% of HSE06's gap.", "states": [{"charge": 1, "method": "HSE06", "net_spin_μB": 0, "structure": "One Ta lies 0.19 Å beyond the sheet's outer plane of atoms, in a hollow, with 4 Se at 2.41 (×2), 2.67 and 2.73 Å and 5 W at 2.43, 2.98 (×2) and 3.93 (×2) Å. Of the host's atoms, these have drawn apart: Se–W from 2.52 to 3.71 Å (×2). The sheet bends by 0.1 Å across the cell.", "Bader_charges_e": ["Ta +1.23"], "one_electron_levels_in_the_gap_eV": {"HSE06": ["1.59 (×2): empty, 46% on W, 34% on Se, 20% on Ta", "1.83: empty, 49% on W, 32% on Se, 20% on Ta", "1.95: empty, 61% on W, 33% on Se, 6% on Ta"], "r²SCAN+rVV10 with spin–orbit coupling": ["0.88 (×2): empty", "1.02 (×2): empty", "1.21 (×2): empty", "1.29 (×2): empty", "1.39 (×2): empty"]}, "charge_correction_eV": 0.77, "nearest_atoms": ["Ta 0.00 0.00 1.89", "Se -1.22 -2.03 2.33", "Se 1.15 2.08 2.33", "W 0.86 -0.50 -0.33", "Se -2.31 1.34 1.90", "Se 2.35 -1.35 1.58", "W -2.38 -0.68 0.23", "W -0.60 2.40 0.23"]}, {"charge": 0, "method": "HSE06", "net_spin_μB": 1, "structure": "One Ta lies 0.11 Å beyond the sheet's outer plane of atoms, in a hollow, with 4 Se at 2.42 (×2), 2.69 and 2.72 Å and 5 W at 2.42, 2.92, 3.05, 3.87 and 3.93 Å. Of the host's atoms, these have drawn apart: Se–W from 2.52 to 3.74 Å (×2). The sheet bends by 0.2 Å across the cell.", "largest_moments_μB": ["W 0.37", "Ta 0.26", "W 0.08", "W 0.07"], "Bader_charges_e": ["Ta +1.16"], "one_electron_levels_in_the_gap_eV": {"HSE06": ["0.15: up, filled, 58% on W, 33% on Se, 9% on Ta", "0.90: up, filled, 48% on W, 32% on Se, 20% on Ta", "1.87: up, empty, 54% on W, 34% on Se, 12% on Ta", "1.93: up, empty, 42% on W, 36% on Se, 22% on Ta", "2.03: up, empty, 66% on W, 29% on Se", "0.12: down, filled, 62% on W, 30% on Se, 8% on Ta", "0.20: down, filled, 60% on W, 31% on Se, 8% on Ta", "1.75: down, empty, 51% on W, 32% on Se, 17% on Ta", "1.92: down, empty, 58% on W, 32% on Se, 10% on Ta", "2.01: down, empty, 45% on W, 40% on Se, 15% on Ta", "2.06: down, empty, 62% on W, 30% on Se, 8% on Ta"], "r²SCAN+rVV10 with spin–orbit coupling": ["0.09: filled", "0.70: filled", "1.06: empty", "1.23: empty", "1.27: empty", "1.30: empty", "1.34: empty", "1.39 (×2): empty"]}, "nearest_atoms": ["Ta 0.00 0.00 1.82", "W 0.93 -0.49 -0.36", "Se -1.29 -2.00 2.25", "Se 1.11 2.09 2.34", "Se -2.36 1.30 1.90", "Se 2.33 -1.37 1.58", "W -0.63 2.40 0.27", "W -2.52 -0.73 0.27", "Se -0.93 -1.53 -1.59", "W 2.50 2.40 0.10", "Se 0.86 1.56 -1.65"], "next_states_found": [{"higher_by_eV": {"HSE06": 0.97}, "net_spin_μB": 1, "structure": "One Ta lies 0.79 Å beyond the sheet's outer plane of atoms, in a hollow, with 3 Se at 2.34 and 2.49 (×2) Å and 3 W at 2.58 and 3.80 (×2) Å. Of the host's atoms, these have drawn apart: Se–W from 2.52 to 3.83 Å. The sheet bends by 0.2 Å across the cell. Its moments are opposed (a broken-symmetry state), so this isn't a true gap between multiplets."}]}, {"charge": -1, "method": "HSE06", "net_spin_μB": 0, "structure": "One Ta lies 1.57 Å from the sheet's middle plane, in a hollow, with 4 Se at 2.42, 2.46, 2.67 and 2.75 Å and 5 W at 2.42, 2.89, 2.93, 3.77 and 3.85 Å. Of the host's atoms, these have drawn apart: Se–W from 2.52 to 3.66 Å and Se–W from 2.52 to 4.03 Å. The sheet bends by 0.2 Å across the cell.", "Bader_charges_e": ["Ta +1.19"], "one_electron_levels_in_the_gap_eV": {"HSE06": ["0.17: filled, 54% on W, 35% on Se, 11% on Ta", "0.39: filled, 56% on W, 33% on Se, 11% on Ta", "0.89: filled, 55% on W, 34% on Se, 12% on Ta", "1.99: empty, 45% on W, 40% on Se, 15% on Ta"], "r²SCAN+rVV10 with spin–orbit coupling": ["0.02 (×2): filled", "0.23 (×2): filled", "0.69 (×2): filled", "1.33 (×2): empty", "1.36 (×2): empty"]}, "charge_correction_eV": 0.74, "nearest_atoms": ["Ta 0.00 0.00 1.61", "W 1.18 -0.35 -0.47", "Se -1.27 -1.94 2.30", "Se 1.11 2.10 2.26", "Se -2.28 1.37 1.89", "Se 2.41 -1.32 1.53", "W -0.55 2.48 0.23", "W -2.55 -0.71 0.36", "Se -0.84 -1.41 -1.48", "W -0.80 -3.37 0.13", "W 2.52 2.46 0.06", "Se 0.91 1.68 -1.74", "Se -2.25 1.30 -1.29"], "next_states_found": [{"higher_by_eV": {"HSE06": 0.98}, "net_spin_μB": 0, "structure": "One Ta lies 0.72 Å beyond the sheet's outer plane of atoms, in line with a site of W along the normal, with 3 Se at 2.37 and 2.45 (×2) Å and 3 W at 2.53 and 3.93 (×2) Å. Of the host's atoms, these have drawn together: W–W from 3.29 to 2.85 Å (×2). Of the host's atoms, these have drawn apart: Se–W from 2.52 to 3.82 Å. The sheet bends by 0.2 Å across the cell."}, {"higher_by_eV": {"HSE06": 1.05}, "net_spin_μB": 2, "structure": "One Ta lies 0.65 Å beyond the sheet's outer plane of atoms, in line with a site of W along the normal, with 3 Se at 2.37 and 2.48 (×2) Å and 3 W at 2.54 and 3.83 (×2) Å. Of the host's atoms, these have drawn together: W–W from 3.29 to 2.84 Å (×2). Of the host's atoms, these have drawn apart: Se–W from 2.52 to 3.95 Å. The sheet bends by 0.2 Å across the cell."}]}], "lowest_neutral_shapes_of_the_search": [{"method": "r²SCAN+rVV10, roughly, in the small cell", "above_the_lowest_eV": 0.0, "net_spin_μB": 1, "structure": "One Ta lies 0.07 Å beyond the sheet's outer plane of atoms, in a hollow, with 4 Se at 2.42 (×2) and 2.71 (×2) Å and 5 W at 2.42, 2.93, 2.98, 3.83 and 3.87 Å. Of the host's atoms, these have drawn apart: Se–W from 2.53 to 3.77 Å and Se–W from 2.53 to 3.81 Å."}, {"method": "r²SCAN+rVV10, roughly, in the small cell", "above_the_lowest_eV": 0.6, "net_spin_μB": 5, "structure": "One Ta lies 1.59 Å beyond the sheet's outer plane of atoms, in line with a site of W along the normal, with 3 Se at 2.53 Å and 1 W at 3.20 Å."}, {"method": "r²SCAN+rVV10, roughly, in the small cell", "above_the_lowest_eV": 1.19, "net_spin_μB": 5, "structure": "One Ta lies 1.92 Å beyond the sheet's outer plane of atoms, in a hollow, with 3 Se at 2.67 (×2) and 2.70 Å."}], "the_same_neutral_atoms_as_another_defect": {"lower_by_eV": {"HSE06": 2.42, "r²SCAN+rVV10": 2.36}, "method": "HSE06", "net_spin_μB": 1, "structure": "One Se lies 2.31 Å outwards and 0.50 Å sideways from a site of Se, with 1 Ta at 2.32 Å. From it, that site's other neighbours are 3 W at 4.13 and 4.62 (×2) Å. One Ta lies 0.33 Å outwards and 0.72 Å sideways from a site of Se, with 5 Se at 2.32, 2.65 (×2) and 3.36 (×2) Å and 4 W at 2.68 (×2), 3.16 and 3.64 Å."}, "run_times": ["r²SCAN+rVV10 single point in our DFT code (48 atoms): 18 s on 4 vCPUs (AMD EPYC).", "r²SCAN+rVV10 rough relaxations of the search, up to eight in turn, in our DFT code, 29 runs (49 atoms): 80 to 15,527 s each on 4 vCPUs (AMD EPYC, Intel Xeon).", "relaxations with a learned potential, and not DFT (49 atoms): 8 s on one shared H100.", "relaxations with the learned potential PET-MAD, and not DFT (49 atoms): 84 s on 16 vCPUs (Intel Xeon).", "r²SCAN+rVV10 single point in our DFT code, 5 runs (108 to 109 atoms): 34 to 64 s each on 16 vCPUs (AMD EPYC).", "r²SCAN+rVV10 relaxation in our DFT code, 16 runs (109 atoms): 71 to 1,256 s each on 16 vCPUs (AMD EPYC, Intel Xeon).", "HSE06 single point in our DFT code (108 atoms): 14 s on one H200.", "HSE06 relaxation in our DFT code, 6 runs (109 atoms): 15 to 40 s each on one H200.", "HSE06 relaxation in our DFT code, 2 runs (109 atoms): 21 to 31 s each on one H100.", "r²SCAN+rVV10 search for a lower electronic state in our DFT code, 4 runs (109 atoms): 218 to 461 s each on 16 vCPUs (AMD EPYC).", "HSE06 search for a lower electronic state in our DFT code, 3 runs (109 atoms): 43 to 62 s each on one H200.", "HSE06 relaxation in our DFT code, 4 runs (109 atoms): 297 to 1,062 s each on 16 vCPUs (AMD EPYC).", "screened hybrid single point in our DFT code (108 atoms): 24 s on one H100.", "screened hybrid single point with a search for a lower electronic state in our DFT code (109 atoms): 48 s on one H100.", "rev-vdW-DF2 single point in our DFT code (108 atoms): 27 s on 16 vCPUs (AMD EPYC).", "rev-vdW-DF2 relaxation with a search for a lower electronic state in our DFT code, 3 runs (109 atoms): 55 to 182 s each on 16 vCPUs (AMD EPYC).", "r²SCAN+rVV10 spin–orbit single point in our DFT code (108 atoms): 14 s on one H100.", "r²SCAN+rVV10 spin–orbit single point with a search for a lower electronic state in our DFT code, 3 runs (109 atoms): 23 to 54 s each on one H200.", "screened hybrid single point with a search for a lower electronic state in our DFT code, 2 runs (109 atoms): 57 to 120 s each on one H200.", "HSE06 search for a lower electronic state in our DFT code (109 atoms): 2,125 s on 16 vCPUs (AMD EPYC)."]}